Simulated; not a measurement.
{"formula": "RbInGa2Br8", "space_group": "P-3", "property": "orbital make-up of the electronic states", "method": {"name": "r²SCAN+rVV10, with Löwdin's projections of the states", "program": "our DFT code", "known_error": "In our tests on 61 crystals, our DFT code and VASP agreed within 0.05 eV on a centre and 1 point on a share nine times in ten, but another choice of orbitals often changes a share by 10 to 60% of itself, and typically moves a centre by 0.1 eV, or by 0.3 for an early metal's d and 0.7 for a metal's p."}, "notes": ["Our DFT code projects the states on free atoms' orbitals, made orthogonal by Löwdin's method, and our own script averages over energy, so counts and shares are approximate.", "A shell's centre is the mean energy of the middle 80% of its filled states, over all its element's atoms, and its marks are the means around their 10% and 90% points. Its count includes its share of the bonds, so a formally empty shell has one too.", "Energies are from the valence-band top, and states are counted down to −17 eV. A shell may have gaps between its marks, so its centre is a mean and needn't be a level. Weight in a distant band can pull a mark far out, and the centre too.", "The shares of the highest filled and the lowest empty state are means over any states that are degenerate with them. Those within 0.3 eV can differ, since a flatter band nearby can outweigh that state.", "The rest of the states lies in shells that aren't named, such as most elements' outer s, or in no orbital, as between the atoms. Most metals' empty p shells aren't projected on, so their neighbours' counts and shares take in part of that weight.", "These states are calculated without spin–orbit coupling, which would split Br 4p, In 5p and Rb 4p.", "The remaining notes are on the crystal's structure and ground state.", "The gap of a halide in r²SCAN+rVV10 is typically 25 to 35% too narrow, by our tests."], "structure": {"cell": {"a": 6.743, "c": 10.759}, "sites": [["Rb", "1a", 0, 0, 0], ["In", "1b", 0, 0, 0.5], ["Ga", "2d", "1/3", "2/3", 0.2194], ["Br", "2d", "1/3", "2/3", 0.0028], ["Br", "6g", -0.0017, 0.3437, 0.2883]], "relaxed_in": "r²SCAN+rVV10", "starting_structure": "a calculated one from the Alexandria database"}, "values": {"filled_shells": {"Rb 4p": {"electrons_per_atom": 6.0, "centre_eV": -10.27, "lower_mark_eV": -10.3, "upper_mark_eV": -10.2}, "In 5s": {"electrons_per_atom": 2.0, "centre_eV": -2.06, "lower_mark_eV": -4.3, "upper_mark_eV": -0.1}, "In 5p": {"electrons_per_atom": 0.8, "centre_eV": null, "lower_mark_eV": null, "upper_mark_eV": -1.6}, "Ga 4s": {"electrons_per_atom": 1.0, "centre_eV": -7.86, "lower_mark_eV": -15.1, "upper_mark_eV": -6.1}, "Ga 4p": {"electrons_per_atom": 1.6, "centre_eV": null, "lower_mark_eV": null, "upper_mark_eV": -2.7}, "Br 4p": {"electrons_per_atom": 5.3, "centre_eV": -2.22, "lower_mark_eV": -4.3, "upper_mark_eV": -1.2}}, "shares_within_0.3_eV_of_the_valence_band_top_percent": {"Br 4p": 53, "In 5s": 43, "Ga 4p": 1, "the rest": 2}, "shares_within_0.3_eV_of_the_conduction_band_bottom_percent": {"Ga 4s": 33, "Br 4p": 30, "In 5p": 24, "Ga 4p": 1, "the rest": 11}, "shares_of_the_highest_filled_state_percent": {"Br 4p": 57, "In 5s": 41, "Ga 4s": 1, "the rest": 2}, "shares_of_the_lowest_empty_state_percent": {"Ga 4s": 32, "Br 4p": 26, "In 5p": 24, "the rest": 18}}, "ground_state": {"method": "r²SCAN+rVV10", "program": "our DFT code", "energy_above_hull_meV_per_atom": 26, "magnetic_order": "none"}, "notes_on_the_results": {"notes": ["Part of In 5p lies far down, among the s bands, which pull its lower mark down to −14.7 eV, and can pull its centre too, which comes out at −4.32 eV, so neither is given as a value.", "Part of Ga 4p lies far down, among the s bands, which pull its lower mark down to −14.9 eV, and can pull its centre too, which comes out at −6.76 eV, so neither is given as a value.", "The highest energy at which Rb 4p holds most of the states is −10.20 eV, and the next band begins 3.85 eV above that."]}, "run_times": {"this_property": ["Our DFT code, r²SCAN+rVV10 single point with density of states (12 atoms, 75 k-points, 600-point k-mesh for the density of states): 36 s on 16 vCPUs (Intel Xeon)."]}}